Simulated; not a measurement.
{"formula": "Ti12PdZn3", "space_group": "P4/mmm", "property": "magnetic moments under pressure", "method": {"name": "r²SCAN, from cells of slightly less and more volume with the shape and atoms relaxed, at 0 K", "program": "dft", "known_error": "In our tests of r²SCAN on three strongly magnetic metals, the net moment's fall with pressure was within 12% of the measured one in two of them, but three times too small in YFe₂, and in 29 crystals whose d ln m/d ln V was 1 or more, another meta-GGA found no magnetic order in half, and typically differed by a factor of two in the rest."}, "notes": ["The remaining notes are on the crystal's structure and ground state.", "r²SCAN can give a metal moments that are too large, or that the real one lacks, and can choose the wrong order."], "caution": "The crystal's structure or ground state is in some doubt; see the notes after the results.", "structure": {"cell": {"a": 3.997, "c": 16.23}, "sites": [["Ti", "1a", 0, 0, 0], ["Ti", "1b", 0, 0, 0.5], ["Ti", "2g", 0, 0, 0.2527], ["Ti", "4i", 0, 0.5, 0.1278], ["Ti", "4i", 0, 0.5, 0.3762], ["Pd", "1c", 0.5, 0.5, 0], ["Zn", "1d", 0.5, 0.5, 0.5], ["Zn", "2h", 0.5, 0.5, 0.2516]], "relaxed_in": "r²SCAN", "starting_structure": "a calculated one from the Alexandria database"}, "values": {"log_moment_slope_with_log_volume": 5.32, "hydrostatic_bulk_modulus_GPa": 109}, "ground_state": {"method": "r²SCAN", "program": "dft", "energy_above_hull_meV_per_atom": 58, "magnetic_order": "ferrimagnetic", "kind_of_order_is_decided_in_this_method": false}, "notes_on_the_results": {"notes": ["With 2% less and more volume (steps of 0.02 in ln V), and the shape and atoms relaxed, in the same magnetic order, the pressure changes by +2.30 and −2.07 GPa, which is a bulk modulus of 109 GPa. Each 1% of volume changes a by 0.35% and c by 0.30%.", "The integral of the spin density's size, which is 0.46 μB per atom, changes by −9.63% when squeezed and by +11.65% when stretched, so d ln m/d ln V is 5.32. The net moment changes by −0.099 and +0.064 μB per formula unit.", "The remaining notes are on the crystal's structure and ground state.", "The magnetic order is undecided, since the lowest states are too close to rank with confidence.", "In its magnetic order, a distortion shifts atoms by up to 0.04 Å, which is averaged out in the structure that is given."]}, "run_times": {"this_property": ["r²SCAN relaxation in a fixed cell, 6 runs (16 atoms, 324 k-points, spin-polarised): from 4.8 min (3 steps) to 12 min (6 steps) on 16 vCPUs (Intel Xeon), summing to 41 min."]}}